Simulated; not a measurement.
{"formula": "Cs3ReCl2F6", "space_group": "C2/m", "property": "effective masses", "method": {"name": "r²SCAN without spin–orbit coupling or phonons, as the bare bands' conductivity masses, averaged over each edge's carriers at 300 K", "program": "The DFT code and BoltzTraP2 26.3.1"}, "notes": ["A carrier's mass is the harmonic mean over directions.", "The distance to the next band is the least at one k-point, among the states within 0.1 eV of the edge.", "A density-of-states mass is that of one band with both spins which would hold as many carriers.", "Spin–orbit coupling on its heavy atoms can change the masses markedly.", "The moments are held in their order, which a real crystal may have lost at 300 K. Another order, even of nearly the same energy, can halve or double a heavy mass.", "Values are capped at 50 mₑ. A heavier mass is only rough, and the interpolation's noise can make it far too light.", "Coordinates of k are in the reciprocal axes of the conventional cell.", "The remaining notes are on the crystal's structure and ground state.", "The magnetic orders were compared without spin–orbit coupling, which is strong on Re, and can change which is lowest.", "r²SCAN can choose the wrong magnetic order, or give one to a crystal that really has none."], "caution": "Some of these results are doubtful; see the notes after them.", "structure": {"cell": {"a": 15.005, "b": 8.602, "c": 4.73, "beta": 90.97}, "sites": [["Cs", "2a", 0, 0, 0], ["Cs", "4e", 0.25, 0.25, 1], ["Re", "2d", 0, 0.5, 0.5], ["Cl", "4i", 0.1645, 0, 0.5057], ["F", "4i", 0.3935, 0, 0.264], ["F", "8j", 0.05, 0.3449, 0.2726]], "relaxed_in": "r²SCAN", "starting_structure": "a calculated one from the Alexandria database"}, "values": {"electron_mass_mₑ": "over 50", "electron_masses_by_direction_mₑ": {"along c": "over 50", "along b": "over 50", "normal to the bc plane": "over 50"}, "electron_density_of_states_mass_mₑ": 16, "effective_density_of_conduction_states_at_300_K_per_cm3": 1.6e+21, "conduction_bottom_at": "Γ", "distance_to_the_next_conduction_band_of_its_spin_eV": 4.22, "distance_to_the_conduction_bottom_of_the_other_spin_eV": 0.83, "hole_mass_mₑ": 43, "hole_masses_by_direction_mₑ": {"at 2° from the normal to the ab plane": 17, "at 2° from a": "over 50", "along b": "over 50"}, "hole_density_of_states_mass_mₑ": 11, "effective_density_of_valence_states_at_300_K_per_cm3": 9.6e+20, "valence_top_at": "zone-boundary point k = (1, 0, 0)", "distance_to_the_next_valence_band_of_its_spin_eV": 0.0, "distance_to_the_valence_top_of_the_other_spin_eV": 1.0}, "ground_state": {"method": "r²SCAN", "program": "dft", "energy_above_hull_meV_per_atom": 42, "magnetic_order": "ferromagnetic", "kind_of_order_is_decided_in_this_method": false}, "notes_on_the_results": {"notes": ["The conduction band comes within 0.02 eV of its bottom at the zone-boundary point k = (1, 0, 0) too.", "Electrons, whose edge lies at Γ: 94 mₑ along c, 510 along b and 1800 normal to the bc plane, with a harmonic mean of 230. Their band comes within 0.02 eV of that edge at the zone-boundary point k = (1, 0, 0), where the gap counts as direct. Their density-of-states mass, that of one band with both spins which would hold as many carriers as all their valleys do, is 16.1 mₑ. At the edge's own wavevector, the next band of its spin lies 4.22 eV higher. Among the states within 0.1 eV of the edge, that vertical distance is no smaller. The other spin's edge lies about 0.83 eV higher.", "Holes, whose edge lies at the zone-boundary point k = (1, 0, 0): 17.4 mₑ at 2° from the normal to the ab plane, 150 at 2° from a and 200 along b, with a harmonic mean of 43.5. Their density-of-states mass, that of one band with both spins which would hold as many carriers as all their valleys do, is 11.4 mₑ. At the edge's own wavevector, the next band of its spin lies 0.08 eV lower. Among the states within 0.1 eV of the edge, that vertical distance falls to zero. The other spin's edge lies about 1.00 eV lower.", "The gap of these bands, 0.49 eV, is well under HSE06's, 2.00, so their edges may be other states than the real ones, or have other shapes.", "The interpolation failed our checks on a uniform k-mesh of 175 points, so these masses are from one of 480, with any finer points near the band edges.", "The remaining notes are on the crystal's structure and ground state.", "The crystal's relaxation moved far from the starting structure.", "The magnetic order is undecided, since the lowest states are too close to rank with confidence.", "Without a U, the gap in r²SCAN of a compound with moments on an open d shell can be several times too narrow."], "on_the_method": {"known_error": "We have no test on magnets or on bands as narrow as its electrons' and holes', whose masses depend strongly on the functional, and whose real carriers often hop as small polarons."}}, "run_times": {"this_property": ["r²SCAN single point with band energies, 8 runs (12 atoms, 240 k-points, spin-polarised): from 26 s (bands at 54 k-points) to 66 s (bands at 272 k-points) on 16 vCPUs (Intel Xeon), summing to 5.8 min.", "BoltzTraP2, band interpolation and Boltzmann transport, 2 runs (12 atoms, 3 bands): 3 s (120 irreducible k-points) and 3 s (370 irreducible k-points) on 4 vCPUs (AMD EPYC).", "Together these used 92 vCPU-minutes."]}}